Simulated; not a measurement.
{"formula": "InAlAs2", "space_group": "I-42d", "property": "point defect", "of": {"defect": "interstitial As"}, "method": {"name": "HSE06 supercell at one k-point, with the atoms held where r²SCAN+rVV10 left them after a search in PBEsol, and corrected for its size", "program": "VASP 6.6.1, with our DFT code for the band gap and the permittivities, and pydefect 0.10.1 for the correction", "known_error": "This sort of defect wasn't checked systematically, but donors' levels deeper than 0.1 eV were 0.3 eV from measured ones on average, and anion vacancies' 0.5 eV; it binds localised holes less deeply than our study in r²SCAN, by up to 2 eV in the widest gaps."}, "notes": ["Charges from +3 to −3 were calculated, in a supercell of 48 atoms whose images lie 11.0 Å apart. There, at one mean-value k-point, away from Γ, VASP relaxed 24 defect structures with PBEsol, and then, with r²SCAN+rVV10, the best at each charge that the defect held. A relaxation stops, often at its first step in the second functional, once it is predicted to gain under 4 meV more in the first or 8 meV in the second, and that gain is counted. One that runs out of steps may have up to 50 meV left. The size correction (after Kumagai and Oba) uses a static permittivity of 12.2 to 12.3 by axis.", "VASP then ran HSE06 on six of the defect's structures and on the perfect cell, with the atoms held. Those are the states that were stable in r²SCAN or might become so, and the hybrid hasn't tested any other charge. The valence-band top is the perfect cell's highest level, moved by r²SCAN's step from its k-point to the true top, and the gap of 1.6 eV is HSE06's by our DFT code.", "Each charge's spin was chosen in PBEsol, at a k-point that splits degenerate levels, so a higher one may be the true one. Only its likeliest places were calculated, so a lower one may have been missed. Only the nearest neighbours are listed, so longer bonds may be left out.", "The remaining notes are on the crystal's structure and ground state.", "The gap in r²SCAN+rVV10 is typically 20 to 30% too narrow, by our tests."], "caution": "Some of these results are doubtful; see the notes after them.", "structure": {"cell": {"a": 5.871, "c": 11.689}, "sites": [["In", "4a", 0, 0, 0], ["Al", "4b", 0, 0, 0.5], ["As", "8d", 0.2761, 0.25, 0.125]], "relaxed_in": "r²SCAN+rVV10", "starting_structure": "a calculated one from the Alexandria database"}, "values": {"host_band_gap_eV": 1.64, "stable_charges": [3, 1, 0, -1], "further_charges_may_be_stable": true, "transition_levels": [{"charges": "+3/+1", "above_valence_band_eV": 0.07, "below_conduction_band_eV": 1.57}, {"charges": "+1/0", "above_valence_band_eV": 0.89, "below_conduction_band_eV": 0.75}, {"charges": "0/-1", "above_valence_band_eV": 1.09, "below_conduction_band_eV": 0.55}]}, "ground_state": {"method": "r²SCAN+rVV10", "program": "our DFT code", "energy_above_hull_meV_per_atom": 0, "magnetic_order": "none"}, "notes_on_the_results": {"notes": ["As the Fermi level rises through the gap, the defect's charge goes from +3 to +1, then 0, then −1. (+3/+1) lies 0.07 eV above the valence-band top and 1.57 eV below the conduction-band bottom. It takes more than one electron at once (negative U), and there the charge +2 lies 0.17 eV higher. (+1/0) lies 0.89 eV above the valence-band top and 0.75 eV below the conduction-band bottom. (0/−1) lies 1.09 eV above the valence-band top and 0.55 eV below the conduction-band bottom.", "Counting from the valence-band top, the study from r²SCAN+rVV10's energies, in the same gap, has (+3/+1) at 0.05 eV; (+1/0) unsettled at 0.74 eV; (0/−1) at 1.06 eV. That study's energy at a charge of 0 isn't plain r²SCAN's, whose self-interaction tends to spread a carrier. The trapped hole's energy is taken from its orbital, as calculated in the same structure without that carrier.", "At a charge of −1, it has 2 Al at 2.34 to 2.53 Å, 1 As at 2.53 Å and 1 In at 2.76 Å, and one As atom has moved 1.4 Å away from it. At a charge of 0, with one unpaired electron and 67% of the atoms' spin on two As, it has 2 Al at 2.38 to 2.60 Å, 1 As at 2.42 Å and 1 In at 2.84 Å, and one As atom has moved 1.4 Å away from it. At a charge of +1, it has 2 Al at 2.33 to 2.80 Å and 2 As at 2.38 to 2.60 Å, and one As atom has moved 0.8 Å away from it. At a charge of +3, it has 2 Al at 2.74 Å, 6 As at 2.73 to 3.07 Å and 2 In at 2.89 to 2.93 Å.", "With self-interaction taken out, the study in r²SCAN traps a hole 1.06 eV from the valence-band top, at a charge of 0. Methods can differ by half an eV or more on such a carrier, even on one structure.", "That near the valence-band top, and at so high a charge, (+3/+1) may not lie in the gap at all, given the error of the correction for the cell's size. The search stops at a charge of +3, though the defect has more electrons to lose. So a level may be missing where the Fermi level is low.", "The charge 0 is stable by only 0.10 eV, which is within this method's error, so it may not be stable at all.", "The remaining notes are on the crystal's structure and ground state.", "An estimate puts this formula's other structure higher. It rests on a stored DFT result in our DFT code's r²SCAN, shifted by a fit to the scale of our DFT code's r²SCAN+rVV10. Only the shift depends on a structure that a learned potential relaxed."]}, "run_times": {"this_property": ["Our DFT code, r²SCAN single point, 2 runs (8 atoms): 7 s (75 k-points) and 9 s (200 k-points) on 4 vCPUs (AMD EPYC).", "Our DFT code, r²SCAN single point with band energies, 3 runs (8 atoms): from 5 s (5×5×5 k-mesh, bands at 4 k-points) to 12 s (75 k-points, bands at 49 k-points) on 4 vCPUs (AMD EPYC), summing to 26 s.", "Our DFT code, HSE06 single point with band energies (8 atoms, 75 k-points, bands at 3 k-points): 39 s on 16 vCPUs (AMD EPYC).", "Our DFT code, r²SCAN DFPT Γ-point phonons, permittivity and Born charges with their ground state (8 atoms, 147 k-points, 8×8×8 k-mesh for the density and further k-points of its own for the field's response): 49 s on 16 vCPUs (AMD EPYC).", "pydefect, finite-size charge corrections, 38 runs: 1 to 4 s each on 4 vCPUs, summing to 83 s.", "Its runs, timed or not, include those on the perfect crystal, and the semilocal search for the defect's structures."]}}